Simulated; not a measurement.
{"series": "Ions by the loss of H from BHₙ(PH3), in the gas", "what_changes": "the number of H ligands, n", "about": "These values are gathered from the members' own records, and the series may have further members that aren't given here. A pair of members is compared in the methods that have both. The methods disagree on it if two put it in opposite orders, each by more than any stated margin, and it's otherwise too close to tell if one is within that margin. Signs are counted likewise. A percentage is null where the mean size is within the margin. Agreement between methods doesn't show that they're right.", "quantities": [{"quantity": "the threshold at 0 K of dissociative attachment, with the electron on what is lost, in eV"}, {"quantity": "the threshold at 0 K of dissociative ionisation, in eV", "methods_and_checks": ["A threshold is the least energy that an electron has to bring for the parts at rest, with no barrier or resonance calculated, and a negative one means that the step gives out energy. Single points in PySCF, in a triple-zeta basis with diffuse functions (quadruple zeta for CCSD(T)), on ωB97X-D3(BJ) structures, with a shared spin–orbit shift and, unless the value is vertical, zero-point energy. A member may never have been made. Each ion has the lowest form that any start reached. Other isomers weren't searched for, and may lie lower. The check that follows covers only the members that are marked as within it. On 16 measured thresholds of dissociative ionisation (of halomethanes, three hydrides and three carbonyls), ωB97M-V is off by a mean of 0.25 eV (2.1%), which passes the limit of 3% that was set beforehand, as do its trends."], "agreement": {"margin": 0.05, "all methods": {"on_each_pair's_order": {"agree": 1, "disagree": 0, "too_close_to_tell": 2}}, "PBE0-D3(BJ) against ωB97M-V": {"on_each_pair's_order": {"agree": 2, "disagree": 0, "too_close_to_tell": 1}, "mean_difference": 0.157, "mean_absolute_difference_as_percent_of_the_mean_size": 1.5}, "r²SCAN-D4 against ωB97M-V": {"on_each_pair's_order": {"agree": 1, "disagree": 0, "too_close_to_tell": 2}, "mean_difference": 0.297, "mean_absolute_difference_as_percent_of_the_mean_size": 2.7}, "B2GP-PLYP-D3(BJ) against ωB97M-V": {"on_each_pair's_order": {"agree": 2, "disagree": 0, "too_close_to_tell": 1}, "mean_difference": -0.07, "mean_absolute_difference_as_percent_of_the_mean_size": 1.4}, "CCSD(T) against ωB97M-V": {"on_each_pair's_order": {"agree": 2, "disagree": 0, "too_close_to_tell": 1}, "mean_difference": -0.0533, "mean_absolute_difference_as_percent_of_the_mean_size": 0.5}}}, {"quantity": "the threshold at 0 K of dissociative attachment, with the electron on what remains, in eV"}]}